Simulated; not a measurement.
{"formula": "Ho2Pt", "space_group": "Pnma", "property": "Bader charges", "method": {"name": "r²SCAN, with Bader's analysis of the density", "program": "our DFT code", "known_error": "In our tests on ten compounds of lanthanides with 4f in the core, our DFT code's charge on the lanthanide was 0.03 to 0.08 e higher than VASP's, and no other element's differed by more."}, "notes": ["A Bader charge is not an oxidation state: in a salt it's usually smaller, and in an alloy it also counts how the atoms share the space.", "Our own script averages the atoms' charges, and gives any maximum of the density on a bond between two like atoms of a non-metal or metalloid to those atoms.", "Electrons between the atoms, as in an electride, count as an atom's unless the density has a maximum there.", "The values leave out spin–orbit coupling.", "The remaining notes are on the crystal's structure and ground state.", "Ho is calculated as trivalent, with its 4f electrons held in the core, so their moment and levels are left out. Its PAW file is pslibrary's, regenerated with an added f projector that was set by agreement with VASP.", "The ground state's values with spin–orbit coupling are our DFT code's without it, plus the changes that VASP finds in r²SCAN, since our DFT code can't add it with our PAW files that hold 4f electrons in the core."], "values": {"mean_charges_e": {"Ho": 1.37, "Pt": -2.74}, "mean_basin_volumes_Å3": {"Ho": 18.4, "Pt": 36.0}}, "structure": {"cell": {"a": 7.062, "b": 4.743, "c": 8.697}, "sites": [["Ho", "4c", 0.0084, 0.25, 0.1673], ["Ho", "4c", 0.1436, 0.25, 0.5817], ["Pt", "4c", 0.2412, 0.25, 0.9085]], "relaxed_in": "r²SCAN", "starting_structure": "a calculated one from the Materials Project"}, "ground_state": {"method": "r²SCAN", "program": "our DFT code", "energy_above_hull_meV_per_atom": 0, "magnetic_order_without_4f_moments": "none"}, "run_times": {"this_property": ["Our DFT code, r²SCAN single point with Bader charges (12 atoms, 280 k-points): 51 s on 4 vCPUs (AMD EPYC)."]}}